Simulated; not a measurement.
{"series": "Core levels of the products of the adsorption of SiHCl3 on Si(100)", "what_changes": "how the surface is ended", "about": "These values are gathered from the members' own records, and the series may have further members that aren't given here. A pair of members is compared in the methods that have both. The methods disagree on it if two put it in opposite orders, each by more than any stated margin, and it's otherwise too close to tell if one is within that margin. Signs are counted likewise. A percentage is null where the mean size is within the margin. Agreement between methods doesn't show that they're right.", "quantities": [{"quantity": "Si 2p3/2 binding energy from the clean face's vacuum level, in eV", "methods_and_checks": ["Plane-wave PAW DFT in VASP 6.6.1, as the difference of total energies with and without a core hole, corrected on a surface for the hole's periodic images. Each functional takes the same structure, which r²SCAN+rVV10 in our DFT code relaxed, mostly from a learned potential's proposal. Each element's binding energies are tied to one measured line, so the functionals' agreement on their size shows little, and it's their changes between members that test them. The runs have a frozen core, and on our test molecules r²SCAN's 2p shifts of Al, Si, P and S were on average 6 to 7% larger than all-electron PySCF's, by up to 0.6 eV, and some metals' were off by as large a share or more. A small shift whose initial- and final-state parts nearly cancel can be off by a larger one. A member with unlike atoms of an element gives the sort that its note names. Unless the quantity names an element, that atom can be of another element from one member to the next, as the one that binds comes first. Outside metals each face has its own zero, its vacuum level, so a change of binding energy between faces includes that of their potentials, and spectra wouldn't show it as it stands. Members can differ in their site and coverage, and their own records have the known errors."], "members": [{"member": "bare Si(100), with buckled dimers (p(2×2))", "note": "2p3/2 of Si in Cl2HSi, bonded to H and 2 Cl, and to Si of the surface; its sort is unchecked against measurements", "r²SCAN": 106.77, "HSE06": 106.82, "PBEsol": 106.61}, {"member": "Si(100)-(2×1), with one F on each dimer atom", "note": "2p3/2 of Si in Cl2HSi, bonded to H and 2 Cl, and to F of the surface; its sort is unchecked against measurements", "r²SCAN": 109.01, "HSE06": 109.09, "PBEsol": 108.78}, {"member": "Si(100)-(2×1), with one OH and one H on each dimer, and every OH on the same side of the row", "note": "2p3/2 of Si in Cl2HSi, bonded to H and 2 Cl, and to O of the surface; its sort is unchecked against measurements", "r²SCAN": 107.38, "HSE06": 107.45, "PBEsol": 107.18}], "agreement": {"margin": 0.1, "all methods": {"on_each_member's_sign": {"agree": 3, "disagree": 0}, "on_each_pair's_order": {"agree": 3, "disagree": 0}}, "HSE06 against r²SCAN": {"on_each_member's_sign": {"agree": 3, "disagree": 0}, "on_each_pair's_order": {"agree": 3, "disagree": 0}, "mean_difference": 0.0667, "mean_absolute_difference_as_percent_of_the_mean_size": 0.1, "mean_absolute_difference_in_changes_between_members_as_percent_of_their_mean_size": 1.3}, "PBEsol against r²SCAN": {"on_each_member's_sign": {"agree": 3, "disagree": 0}, "on_each_pair's_order": {"agree": 3, "disagree": 0}, "mean_difference": -0.197, "mean_absolute_difference_as_percent_of_the_mean_size": 0.2, "mean_absolute_difference_in_changes_between_members_as_percent_of_their_mean_size": 3.1}}}, {"quantity": "shift from free SiHCl3's Si bonded to H and 3 Cl, in eV", "methods_and_checks": ["Plane-wave PAW DFT in VASP 6.6.1, as the difference of total energies with and without a core hole, corrected on a surface for the hole's periodic images. Each functional takes the same structure, which r²SCAN+rVV10 in our DFT code relaxed, mostly from a learned potential's proposal. Each element's binding energies are tied to one measured line, so the functionals' agreement on their size shows little, and it's their changes between members that test them. The runs have a frozen core, and on our test molecules r²SCAN's 2p shifts of Al, Si, P and S were on average 6 to 7% larger than all-electron PySCF's, by up to 0.6 eV, and some metals' were off by as large a share or more. A small shift whose initial- and final-state parts nearly cancel can be off by a larger one. A member with unlike atoms of an element gives the sort that its note names. Unless the quantity names an element, that atom can be of another element from one member to the next, as the one that binds comes first. Outside metals each face has its own zero, its vacuum level, so a change of binding energy between faces includes that of their potentials, and spectra wouldn't show it as it stands. Members can differ in their site and coverage, and their own records have the known errors."], "members": [{"member": "bare Si(100), with buckled dimers (p(2×2))", "note": "2p3/2 of Si in Cl2HSi, bonded to H and 2 Cl, and to Si of the surface; counted from free SiHCl3's Si bonded to H and 3 Cl; its sort is unchecked against measurements", "r²SCAN": -2.78, "HSE06": -2.79, "PBEsol": -2.77}, {"member": "Si(100)-(2×1), with one F on each dimer atom", "note": "2p3/2 of Si in Cl2HSi, bonded to H and 2 Cl, and to F of the surface; counted from free SiHCl3's Si bonded to H and 3 Cl; its sort is unchecked against measurements", "r²SCAN": -0.54, "HSE06": -0.51, "PBEsol": -0.6}, {"member": "Si(100)-(2×1), with one OH and one H on each dimer, and every OH on the same side of the row", "note": "2p3/2 of Si in Cl2HSi, bonded to H and 2 Cl, and to O of the surface; counted from free SiHCl3's Si bonded to H and 3 Cl; its sort is unchecked against measurements", "r²SCAN": -2.17, "HSE06": -2.16, "PBEsol": -2.2}], "agreement": {"margin": 0.1, "all methods": {"on_each_member's_sign": {"agree": 3, "disagree": 0}, "on_each_pair's_order": {"agree": 3, "disagree": 0}}, "HSE06 against r²SCAN": {"on_each_member's_sign": {"agree": 3, "disagree": 0}, "on_each_pair's_order": {"agree": 3, "disagree": 0}, "mean_difference": 0.01, "mean_absolute_difference_as_percent_of_the_mean_size": 0.9, "mean_absolute_difference_in_changes_between_members_as_percent_of_their_mean_size": 1.8}, "PBEsol against r²SCAN": {"on_each_member's_sign": {"agree": 3, "disagree": 0}, "on_each_pair's_order": {"agree": 3, "disagree": 0}, "mean_difference": -0.0267, "mean_absolute_difference_as_percent_of_the_mean_size": 1.8, "mean_absolute_difference_in_changes_between_members_as_percent_of_their_mean_size": 3.1}}}, {"quantity": "Cl 2p3/2 binding energy from the clean face's vacuum level, in eV", "methods_and_checks": ["Plane-wave PAW DFT in VASP 6.6.1, as the difference of total energies with and without a core hole, corrected on a surface for the hole's periodic images. Each functional takes the same structure, which r²SCAN+rVV10 in our DFT code relaxed, mostly from a learned potential's proposal. Each element's binding energies are tied to one measured line, so the functionals' agreement on their size shows little, and it's their changes between members that test them. The runs have a frozen core, and on our test molecules r²SCAN's 2p shifts of Al, Si, P and S were on average 6 to 7% larger than all-electron PySCF's, by up to 0.6 eV, and some metals' were off by as large a share or more. A small shift whose initial- and final-state parts nearly cancel can be off by a larger one. A member with unlike atoms of an element gives the sort that its note names. Unless the quantity names an element, that atom can be of another element from one member to the next, as the one that binds comes first. Outside metals each face has its own zero, its vacuum level, so a change of binding energy between faces includes that of their potentials, and spectra wouldn't show it as it stands. Members can differ in their site and coverage, and their own records have the known errors."], "members": [{"member": "bare Si(100), with buckled dimers (p(2×2))", "note": "2p3/2 of Cl, bonded to Si of the surface; its sort is unchecked against measurements", "r²SCAN": 204.06, "HSE06": 204.0, "PBEsol": 203.99}, {"member": "Si(100)-(2×1), with one F on each dimer atom", "note": "2p3/2 of Cl, bonded to Si of the surface; its sort is unchecked against measurements", "r²SCAN": 205.09, "HSE06": 205.11, "PBEsol": 205.02}, {"member": "Si(100)-(2×1), with one OH and one H on each dimer, and every OH on the same side of the row", "note": "2p3/2 of Cl, bonded to Si of the surface; its sort is unchecked against measurements", "r²SCAN": 203.58, "HSE06": 203.57, "PBEsol": 203.53}], "agreement": {"margin": 0.1, "all methods": {"on_each_member's_sign": {"agree": 3, "disagree": 0}, "on_each_pair's_order": {"agree": 3, "disagree": 0}}, "HSE06 against r²SCAN": {"on_each_member's_sign": {"agree": 3, "disagree": 0}, "on_each_pair's_order": {"agree": 3, "disagree": 0}, "mean_difference": -0.0167, "mean_absolute_difference_as_percent_of_the_mean_size": 0.0, "mean_absolute_difference_in_changes_between_members_as_percent_of_their_mean_size": 5.3}, "PBEsol against r²SCAN": {"on_each_member's_sign": {"agree": 3, "disagree": 0}, "on_each_pair's_order": {"agree": 3, "disagree": 0}, "mean_difference": -0.0633, "mean_absolute_difference_as_percent_of_the_mean_size": 0.0, "mean_absolute_difference_in_changes_between_members_as_percent_of_their_mean_size": 1.3}}}, {"quantity": "shift from free SiHCl3's Cl bonded to Si, in eV", "methods_and_checks": ["Plane-wave PAW DFT in VASP 6.6.1, as the difference of total energies with and without a core hole, corrected on a surface for the hole's periodic images. Each functional takes the same structure, which r²SCAN+rVV10 in our DFT code relaxed, mostly from a learned potential's proposal. Each element's binding energies are tied to one measured line, so the functionals' agreement on their size shows little, and it's their changes between members that test them. The runs have a frozen core, and on our test molecules r²SCAN's 2p shifts of Al, Si, P and S were on average 6 to 7% larger than all-electron PySCF's, by up to 0.6 eV, and some metals' were off by as large a share or more. A small shift whose initial- and final-state parts nearly cancel can be off by a larger one. A member with unlike atoms of an element gives the sort that its note names. Unless the quantity names an element, that atom can be of another element from one member to the next, as the one that binds comes first. Outside metals each face has its own zero, its vacuum level, so a change of binding energy between faces includes that of their potentials, and spectra wouldn't show it as it stands. Members can differ in their site and coverage, and their own records have the known errors."], "members": [{"member": "bare Si(100), with buckled dimers (p(2×2))", "note": "2p3/2 of Cl, bonded to Si of the surface; counted from free SiHCl3's Cl bonded to Si; its sort is unchecked against measurements", "r²SCAN": -2.54, "HSE06": -2.6, "PBEsol": -2.6}, {"member": "Si(100)-(2×1), with one F on each dimer atom", "note": "2p3/2 of Cl, bonded to Si of the surface; counted from free SiHCl3's Cl bonded to Si; its sort is unchecked against measurements", "r²SCAN": -1.51, "HSE06": -1.49, "PBEsol": -1.57}, {"member": "Si(100)-(2×1), with one OH and one H on each dimer, and every OH on the same side of the row", "note": "2p3/2 of Cl, bonded to Si of the surface; counted from free SiHCl3's Cl bonded to Si; its sort is unchecked against measurements", "r²SCAN": -3.02, "HSE06": -3.03, "PBEsol": -3.06}], "agreement": {"margin": 0.1, "all methods": {"on_each_member's_sign": {"agree": 3, "disagree": 0}, "on_each_pair's_order": {"agree": 3, "disagree": 0}}, "HSE06 against r²SCAN": {"on_each_member's_sign": {"agree": 3, "disagree": 0}, "on_each_pair's_order": {"agree": 3, "disagree": 0}, "mean_difference": -0.0167, "mean_absolute_difference_as_percent_of_the_mean_size": 1.3, "mean_absolute_difference_in_changes_between_members_as_percent_of_their_mean_size": 5.3}, "PBEsol against r²SCAN": {"on_each_member's_sign": {"agree": 3, "disagree": 0}, "on_each_pair's_order": {"agree": 3, "disagree": 0}, "mean_difference": -0.0533, "mean_absolute_difference_as_percent_of_the_mean_size": 2.3, "mean_absolute_difference_in_changes_between_members_as_percent_of_their_mean_size": 1.3}}}, {"quantity": "shift from the substrate's own line, of a surface atom that the species has changed, in eV", "methods_and_checks": ["Plane-wave PAW DFT in VASP 6.6.1, as the difference of total energies with and without a core hole, corrected on a surface for the hole's periodic images. Each functional takes the same structure, which r²SCAN+rVV10 in our DFT code relaxed, mostly from a learned potential's proposal. Each element's binding energies are tied to one measured line, so the functionals' agreement on their size shows little, and it's their changes between members that test them. The runs have a frozen core, and on our test molecules r²SCAN's 2p shifts of Al, Si, P and S were on average 6 to 7% larger than all-electron PySCF's, by up to 0.6 eV, and some metals' were off by as large a share or more. A small shift whose initial- and final-state parts nearly cancel can be off by a larger one. A member with unlike atoms of an element gives the sort that its note names. Unless the quantity names an element, that atom can be of another element from one member to the next, as the one that binds comes first. Outside metals each face has its own zero, its vacuum level, so a change of binding energy between faces includes that of their potentials, and spectra wouldn't show it as it stands. Members can differ in their site and coverage, and their own records have the known errors."], "members": [{"member": "bare Si(100), with buckled dimers (p(2×2))", "note": "2p3/2 of surface Si bonded to 3 Si, and to Cl of the species; its sort is unchecked against measurements", "r²SCAN": 0.87, "HSE06": 0.88, "PBEsol": 0.79}, {"member": "Si(100)-(2×1), with one F on each dimer atom", "note": "2p3/2 of surface Si bonded to 3 Si, and to Cl of the species; its sort is unchecked against measurements", "r²SCAN": 0.83, "HSE06": 0.83, "PBEsol": 0.74}, {"member": "Si(100)-(2×1), with one OH and one H on each dimer, and every OH on the same side of the row", "note": "2p3/2 of surface Si bonded to 3 Si, and to Cl of the species; its sort is unchecked against measurements", "r²SCAN": 1.04, "HSE06": 1.05, "PBEsol": 0.95}], "agreement": {"margin": 0.1, "all methods": {"on_each_member's_sign": {"agree": 3, "disagree": 0}, "on_each_pair's_order": {"agree": 2, "disagree": 0, "too_close_to_tell": 1}}, "HSE06 against r²SCAN": {"on_each_member's_sign": {"agree": 3, "disagree": 0}, "on_each_pair's_order": {"agree": 2, "disagree": 0, "too_close_to_tell": 1}, "mean_difference": 0.00667, "mean_absolute_difference_as_percent_of_the_mean_size": 0.7, "mean_absolute_difference_in_changes_between_members_as_percent_of_their_mean_size": 4.8}, "PBEsol against r²SCAN": {"on_each_member's_sign": {"agree": 3, "disagree": 0}, "on_each_pair's_order": {"agree": 2, "disagree": 0, "too_close_to_tell": 1}, "mean_difference": -0.0867, "mean_absolute_difference_as_percent_of_the_mean_size": 9.5, "mean_absolute_difference_in_changes_between_members_as_percent_of_their_mean_size": 4.8}}}]}